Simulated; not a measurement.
{"formula": "La2TiIr4Ge3", "space_group": "P-4m2", "property": "Mössbauer parameters", "of": {"nucleus": "193Ir"}, "method": {"name": "r²SCAN", "program": "dft", "known_error": "These runs use's own PAW data, which differ from the ground state's."}, "notes": ["Spin–orbit coupling is left out, which can move the gradients at and beside Ir. In our tests it moved some heavy elements' by next to nothing, and Bi's in Bi₂Se₃ by over half."], "values": {"sites": {"Ir1": {"isomer_shift_mm_per_s": -0.38, "quadrupole_splitting_mm_per_s": 1.88, "Vzz_1e21_V_per_m2": 12.2, "asymmetry": 0, "Vzz_axis": "along c"}, "Ir2": {"isomer_shift_mm_per_s": -0.44, "quadrupole_splitting_mm_per_s": 1.34, "Vzz_1e21_V_per_m2": 8.71, "asymmetry": 0, "Vzz_axis": "along c"}, "Ir3": {"isomer_shift_mm_per_s": 1.25, "quadrupole_splitting_mm_per_s": 6.27, "Vzz_1e21_V_per_m2": 40.3, "asymmetry": 0.22, "Vzz_axis": "at right angles to c"}}, "mean_isomer_shift_mm_per_s": 0.42}, "structure": {"cell": {"a": 4.194, "c": 10.692}, "sites": [["La", "2g", 0, 0.5, 0.2542], ["Ti", "1a", 0, 0, 0], ["Ir", "1c", 0.5, 0.5, 0.5], ["Ir", "1d", 0, 0, 0.5], ["Ir", "2g", 0, 0.5, 0.8619], ["Ge", "1b", 0.5, 0.5, 0], ["Ge", "2g", 0, 0.5, 0.6258]], "relaxed_in": "r²SCAN", "starting_structure": "a calculated one from the Alexandria database"}, "ground_state": {"method": "r²SCAN", "program": "dft", "energy_above_hull_meV_per_atom": 8, "magnetic_order": "none"}, "notes_on_the_results": {"notes": ["The parameters are for atoms at rest. Velocities are for the γ ray of 73 keV. The splitting has the sign of eQVzz, for the ground level's tabulated quadrupole moment Q of +751 mb (Stone, IAEA, INDC(NDS)-0833, 2021). A site's number counts its element's sites in the structure's order.", "By Löwdin's projections in the DFT code, Ir1's d orbitals hold 8.08 electrons, and dxy + dx²−y² − (dxz + dyz)/2 − dz² is −0.19, with z along the axis of Vzz; Ir2's d orbitals hold 8.06 electrons, and dxy + dx²−y² − (dxz + dyz)/2 − dz² is −0.16, with z along the axis of Vzz; Ir3's d orbitals hold 8.10 electrons, and dxy + dx²−y² − (dxz + dyz)/2 − dz² is −0.01, with z along the axis of Vzz. These counts move charge from anions to cations, so they compare only between sites with like neighbours, and to about 0.03 electron. A positive imbalance makes Vzz more positive, but uneven p orbitals, which aren't counted, often outweigh it.", "The isomer shift is against Ir metal, from the density at the nucleus by a straight line that is fitted to the measured shifts of 7 sites. So few sites make the known error itself unsure, and five of them are complex ions, which we calculated in salts of our own choice."]}, "run_times": {"this_property": ["r²SCAN single point with electric field gradients (10 atoms, 2,250 k-points): 3.1 min on 4 vCPUs (Intel Xeon).", "r²SCAN single point with electric field gradients on a coarser k-mesh as a check (10 atoms, 968 k-points): 1.9 min on 4 vCPUs (Intel Xeon).", "r²SCAN single point (10 atoms, 486 k-points): 52 s on 4 vCPUs (AMD EPYC).", "Together these used 23 vCPU-minutes."]}}